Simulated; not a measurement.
{"formula": "CuFeAlO4", "space_group": "P4_122", "property": "lattice thermal conductivity", "of": {"temperature_K": 600}, "method": {"name": "the phonons' Boltzmann equation with three-phonon, four-phonon and isotope scattering but none by electrons or spins, and wave-like tunnelling between branches, on forces from r²SCAN+U", "program": "The DFT code, phono3py 4.13 and FourPhonon 1.3, with our own scripts for the force constants", "known_error": "In our test of r²SCAN near 300 K on 7 crystals with such strongly damped phonons, it was typically a factor of 1.4 from the measured value, and mostly too low. None of those was a metal or a magnet, or held hydrogen."}, "notes": ["The crystal is taken as perfectly ordered, and any mixing of its elements on one kind of site, as in a solid solution, would usually lower the conductivity, and greatly if their masses differ widely.", "The conductivity is a mean over directions, for the perfect lattice as it is at 0 K, whether or not that survives to this temperature.", "The force constants were fitted to the forces in 50 randomly displaced supercells, without the long-range forces of Born charges, which need a gap.", "The forces are those of the ferrimagnetic state that was calculated, at 0 K. Heat that the spins carry is left out, and so is their scattering of phonons. That scattering would lower the lattice's part, above all where the spins are disordered.", "The strongest bonds set the cubic forces' share, which says little of a loosely held atom.", "The carriers' medians are weighted by the heat that each mode carries, and that of the free path needn't be the product of the other two. These medians follow whichever modes still carry the heat, so more scattering can raise them.", "Branches are counted from the lowest at each wavevector.", "The phonons' mesh has 245 wavevectors, and a listed mode's share of the heat is that of all its equivalent wavevectors together. The modes nearest Γ also stand for the longer waves that the mesh misses, so their shares, and those of the lowest frequencies, depend on the mesh.", "Tunnelling between branches is in the conductivity, and is left out of the shares of the heat and of the medians.", "The heat capacity and the diffusivity too are the vibrations' alone.", "The supercells' electrons are smeared by 0.2 eV, which weakens any anomaly that comes from the Fermi surface.", "Wavevectors q are in the reciprocal axes of the conventional cell.", "The remaining notes are on the crystal's structure and ground state.", "r²SCAN binds monovalent Cu in oxides too weakly against divalent Cu and the metal, by about 0.1 eV for each Cu atom in our test against measurement. So it makes Cu₂O unstable against CuO and Cu, though the real one is stable.", "r²SCAN+U can choose the wrong magnetic order, or give one to a crystal that really has none."], "caution": "Some of these results are doubtful; see the notes after them.", "values": {"conductivity_W_per_m_K": 2.3, "conductivity_by_axis_W_per_m_K": {"a": 2.3, "b": 2.3, "c": 2.4}, "isotopically_pure_conductivity_W_per_m_K": 2.3, "conductivity_in_100_nm_grains_W_per_m_K": 2.0, "frequency_below_which_heat_is_carried_in_100_nm_grains_cm-1": {"50%": 62, "90%": 300}, "percent_of_heat_by_the_lowest_three_branches_in_100_nm_grains": 61, "lattice_thermal_diffusivity_mm2_per_s": 0.61, "isochoric_heat_capacity_MJ_per_m3_K": 3.85, "heat_carriers": {"median_free_path_nm": 16, "median_speed_km_per_s": 3.7, "median_lifetime_ps": 3.6, "percent_of_heat_capacity_that_carries_half_the_heat": 0.22}, "frequency_below_which_heat_is_carried_cm-1": {"50%": 58, "90%": 234}, "percent_of_heat_by_frequency_cm-1": {"0 to 50": 45, "50 to 100": 26, "100 to 150": 13, "150 to 200": 3, "200 to 250": 4, "250 to 300": 1, "300 to 350": 1, "350 to 400": 1, "400 to 450": 1, "over 450": 4}, "percent_of_heat_by_branch": {"1": 29, "2": 29, "3": 12, "4": 1, "5": 4, "6": 2, "7 to 84": 23}, "modes_that_carry_the_most_heat": [{"branch": 1, "at": "q = (1/7, 0, 0)", "equivalent_wavevectors": 4, "frequency_cm-1": 31, "speed_km_per_s": 3.9, "lifetime_ps": 24, "percent_of_heat": 11.7}, {"branch": 2, "at": "q = (1/7, 0, 1/5)", "equivalent_wavevectors": 8, "frequency_cm-1": 47, "speed_km_per_s": 3.8, "lifetime_ps": 9.9, "percent_of_heat": 8.6}, {"branch": 2, "at": "q = (1/7, 0, 0)", "equivalent_wavevectors": 4, "frequency_cm-1": 34, "speed_km_per_s": 4.0, "lifetime_ps": 12, "percent_of_heat": 6.4}, {"branch": 1, "at": "q = (0, 0, 1/5)", "equivalent_wavevectors": 2, "frequency_cm-1": 36, "speed_km_per_s": 4.1, "lifetime_ps": 19, "percent_of_heat": 5.7}, {"branch": 3, "at": "q = (1/7, 0, 0)", "equivalent_wavevectors": 4, "frequency_cm-1": 60, "speed_km_per_s": 6.7, "lifetime_ps": 3.6, "percent_of_heat": 5.2}, {"branch": 2, "at": "q = (0, 0, 1/5)", "equivalent_wavevectors": 2, "frequency_cm-1": 37, "speed_km_per_s": 4.2, "lifetime_ps": 16, "percent_of_heat": 5.1}, {"branch": 1, "at": "q = (1/7, 0, 1/5)", "equivalent_wavevectors": 8, "frequency_cm-1": 34, "speed_km_per_s": 2.6, "lifetime_ps": 6.8, "percent_of_heat": 2.6}, {"branch": 3, "at": "q = (0, 0, 1/5)", "equivalent_wavevectors": 2, "frequency_cm-1": 50, "speed_km_per_s": 5.3, "lifetime_ps": 5.0, "percent_of_heat": 2.5}], "heat_capacity_weighted_anharmonic_linewidth_percent_of_frequency": 7.2, "cubic_forces_at_classical_thermal_displacements_percent_of_harmonic": 22, "four_phonon_percent_of_heat_carrying_phonons_scattering": 11, "tunnelling_percent_of_conductivity": 44}, "structure": {"cell": {"a": 5.982, "c": 7.785}, "sites": [["Cu", "4c", 0.255, 0.255, 0.375], ["Fe", "4a", 0, 0.255, 0], ["Al", "4b", 0.5, 0.2557, 0], ["O", "8d", 0.0387, 0.263, 0.744], ["O", "8d", 0.2623, 0.4693, 0.9931]], "relaxed_in": "r²SCAN+U (U = 2.5 eV on Fe)", "starting_structure": "a calculated one from the Open Quantum Materials Database"}, "ground_state": {"method": "r²SCAN+U", "program": "dft", "energy_above_hull_meV_per_atom": 87, "magnetic_order": "ferrimagnetic", "kind_of_order_is_decided_in_this_method": false}, "notes_on_the_results": {"notes": ["In r²SCAN+U the crystal has no gap, or one of under 0.1 eV. Heat that electrons carry, which is most of a good metal's, is left out, and so is their scattering of phonons. In our test, InAs, InSb and black phosphorus, whose calculated gaps are under 0.1 eV, came within 13% of their measured conductivities. Cu, TiC and θ-TaN came within 15% of the lattice's part in published calculations that have that scattering, but W was 4 times as high. Al was about 2 to 3.5 times as high as published even without it. TiN, HfN, TaC and NbC, which were checked for their high values, were 4 to 9 times as high as published lattice parts.", "The conductivity would be 7% higher without four-phonon scattering, and unchanged in the relaxation-time approximation.", "Our own correction for the longest sound waves, which phono3py's mesh samples poorly, gives 12% of the conductivity.", "The grains' walls are taken to scatter every phonon. The conductivity in grains includes 1.0 W/(m K) of tunnelling, which was calculated again with the walls' scattering added to the modes' widths.", "Tunnelling isn't calculated again for the mean values without four-phonon scattering and with one isotope of each element, but is held at 1.0 W/(m K).", "By the fitted force constants, the lowest optical mode at Γ is 87 cm⁻¹, moving the atoms mostly along c, with 63% of its kinetic energy on Cu, 18% on O and 13% on Fe; and the lowest mode of the waves that double the cell, at M, is 63 cm⁻¹, with 72% of its kinetic energy on Cu and 21% on Fe. A mode can be low because its atoms are heavy, so these shares needn't show which atom is held most loosely. But a separate calculation by frozen waves gave 57 cm⁻¹ for the lowest optical mode at Γ. So at least one of the two calculations is off there, and the conductivity may be too.", "At 600 K its phonons are strongly damped. Heat then also shifts their frequencies, which is left out, and can change the value by a third or more.", "A separate calculation of its harmonic spectrum, by frozen waves, found no imaginary mode at its own wavevectors.", "The remaining notes are on the crystal's structure and ground state.", "The magnetic order is undecided, since the lowest states are too close to rank with confidence.", "The gap depends on the order: in r²SCAN+U and on the same k-points, another state, with opposed spins and no net moment, has a gap of 0.35 eV.", "The crystal comes out as a metal with its U, which suits insulators: a U favours moments, and an order of charges or orbitals that would open a gap can be missed."]}, "run_times": {"this_property": ["Drawing of randomly displaced supercells: 3 s on 4 vCPUs (AMD EPYC).", "r²SCAN+U single point, 54 runs (spin-polarised): from 1.7 min (84 atoms, 24 k-points) to 18 min (140 atoms, 36 k-points) on 16 vCPUs (Intel Xeon), summing to 4.6 h.", "phono3py and FourPhonon, phonon Boltzmann transport with three-phonon scattering and randomly sampled four-phonon processes, after a fit of force constants to given forces (28 atoms, 245 three-phonon q-points): 4.5 min on 16 vCPUs (AMD EPYC).", "Together these used 75 vCPU-hours."]}}